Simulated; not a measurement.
{"formula": "Ca2ScSe3", "space_group": "Fddd", "property": "orbital make-up of the electronic states", "method": {"name": "r²SCAN, with Löwdin's projections of the states", "program": "our DFT code", "known_error": "In our tests on 61 crystals, our DFT code and VASP agreed within 0.05 eV on a centre and 1 point on a share nine times in ten, but another choice of orbitals often changes a share by 10 to 60% of itself, and typically moves a centre by 0.1 eV, or by 0.3 for an early metal's d and 0.7 for a metal's p."}, "notes": ["Our DFT code projects the states on free atoms' orbitals, made orthogonal by Löwdin's method, and our own script averages over energy, so counts and shares are approximate.", "A shell's centre is the mean energy of the middle 80% of its filled states, over all its element's atoms, and its marks are the means around their 10% and 90% points. Its count includes its share of the bonds, so a formally empty shell has one too.", "Energies are from the Fermi level, and states are counted down to −17 eV. A shell may have gaps between its marks, so its centre is a mean and needn't be a level. Weight in a distant band can pull a mark far out, and the centre too.", "Densities of states are of both spins, and are converged to about 5%, except beside narrow peaks and in dips. Those at the Fermi level are averaged over about 0.1 eV, so beside a steep edge they take in its tail.", "The rest of the states lies in shells that aren't named, such as most elements' outer s, or in no orbital, as between the atoms. Most metals' empty p shells aren't projected on, so their neighbours' counts and shares take in part of that weight.", "The empty d shell of Ca is projected on for the shares, and not for the counts.", "The d shells of Ca and Sc are wide enough to take in part of the neighbours' states, so their weight in the filled states and at the Fermi level can be too high.", "These states are calculated without spin–orbit coupling, which would split Se 4p."], "values": {"filled_shells": {"Sc 3d": {"electrons_per_atom": 1.8, "centre_eV": -3.29, "lower_mark_eV": null, "upper_mark_eV": -0.1}, "Se 4p": {"electrons_per_atom": 5.2, "centre_eV": -4.59, "lower_mark_eV": -5.8, "upper_mark_eV": -3.6}}, "states_at_the_fermi_level_per_eV_per_atom": 0.44, "mean_states_per_eV_per_atom_in_ranges_from_the_fermi_level": {"−1.5 to 0 eV": 0.11, "−0.3 to 0 eV": 0.32, "0 to 0.3 eV": 0.57, "0 to 1.5 eV": 0.7}, "shares_at_the_fermi_level_percent": {"Sc 3d": 66, "Ca 3d": 23, "Se 4p": 6, "the rest": 6}, "states_at_the_fermi_level_per_eV_per_atom_of_its_element": {"Ca 3d": 0.29, "Sc 3d": 1.72, "Se 4p": 0.049}}, "structure": {"origin_choice": 2, "cell": {"a": 8.15, "b": 11.516, "c": 24.318}, "sites": [["Ca", "16g", 0.125, 0.125, 0.0429], ["Ca", "16g", 0.125, 0.125, 0.3734], ["Sc", "16g", 0.125, 0.125, 0.5414], ["Se", "16e", 0.3899, 0.125, 0.125], ["Se", "32h", 0.1176, 0.3684, 0.711]], "relaxed_in": "r²SCAN", "starting_structure": "a calculated one from the Alexandria database"}, "ground_state": {"method": "r²SCAN", "program": "our DFT code", "energy_above_hull_meV_per_atom": 55, "magnetic_order": "none"}, "notes_on_the_results": {"notes": ["Part of Sc 3d lies far down, among the s bands, which pull its lower mark down to −8.7 eV, so that isn't given as a value.", "Within 1.5 eV of the Fermi level the density of states, per eV and atom and averaged over about 0.1 eV, is highest (1.20) at the upper end of that range. Unaveraged, it is under 0.002, as in a gap or a very light band, from about −2.78 to −0.88 eV."]}, "run_times": {"this_property": ["Our DFT code, r²SCAN single point with density of states, 2 runs (24 atoms, 6×6×6 k-mesh, 10×10×10 k-mesh for the density of states): 5.1 to 6.0 min each on 16 vCPUs (Intel Xeon).", "Of these, the runs added for the analysis of the shells (methods run: r²SCAN) used 82 vCPU-minutes.", "Of these, the runs added for the analysis of the Fermi level (methods run: r²SCAN) used 95 vCPU-minutes.", "A calculation may also rest on runs that weren't added for it."]}}